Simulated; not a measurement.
{"subject": "Diffusion of one Zr adatom at a B step (with a triangular microfacet) of Al(111)", "series": ["Adatoms at a B step (with a triangular microfacet) of Al(111), in which the adatom changes", "Zr adatoms at a B step (with a triangular microfacet) of metals' close-packed faces, in which the substrate's metal changes"], "substrate": "The cell has Al₉₆ and one adatom, in 11.28 × 13.23 Å at 90°, and is 25.3 Å high. It was cut from the fcc crystal (a = 3.990 Å in r²SCAN+rVV10), with close-packed rows along x, and its lowest 48 atoms are held. The slab is the vicinal (3 3 2) face, whose straight steps have no kinks and lie only five or six rows apart. The clean slab was relaxed in each semilocal method, also from one random shake, which found nothing lower by over 0.02 eV. No other reconstruction was tried, whatever the real face does.", "method": {"r²SCAN+rVV10": "Plane-wave PAW in the DFT code, with a cutoff of 450 eV (the middle of a smooth one), 3 × 3 k-points centred on Γ, Gaussian smearing of 0.15 eV extrapolated to zero, and a dipole correction. Spin is collinear, with a free moment. Each site and saddle is converged to 0.03 eV/Å on DFT's own forces, and each saddle's DFT curvature along its path is negative or nearly zero, unless a doubt says otherwise. Forces had an SCF tolerance of 1e-6 eV an atom, which is looser than the default. Each energy had the default, and the program's search for lower electronic states.", "PBEsol": "Converged in the same way at its own lattice constant (+0.6%), with a cutoff of 420 eV. r²SCAN+rVV10's points didn't give its barriers, so it had a search of its own, from those paths.", "RPBE": "Converged in the same way at its own lattice constant (+1.9%), with a cutoff of 420 eV. Its points began at r²SCAN+rVV10's, and it had no search of its own for other sites or paths.", "search": "The learned potential PET-MAD-S v1.6.0, corrected to this case's 46 r²SCAN+rVV10 points, proposed the structures. From 18 unlike places it found 6 sites and traced 7 paths between sites, and 2 exchanges with one surface atom, of which DFT followed the lowest if it came within about 0.6 eV of the hops. Every energy here is DFT's, but which sites a saddle joins, and the stability of each point in other directions, rest on that corrected potential.", "left_out": "The energies have no zero-point or thermal part, and no spin–orbit coupling. The cell is neutral, and the surface has no defects but those named."}, "known_errors": ["Against 5 measured barriers along steps, r²SCAN+rVV10's median error is 35% (0.27 eV), and against 10 measured Ehrlich–Schwoebel barriers it is 0.15 eV (120% of their mean size), with 0.68 eV the worst. PBEsol's are 39% and 136%, and RPBE's 30% and 98%. Always guessing the median measured value would err by 18% and 0.05 eV (44%), so both miss our marks. It was noticed afterwards that one measured descent probably counts from a trap at the step's brink. Counted so, r²SCAN+rVV10's median error falls to 0.10 eV (85%), which still misses. Real steps have kinks, at which descent can be easier. On flat faces, mostly of metals, r²SCAN+rVV10's barriers have a median error of 26% against 87 measurements, which misses our mark of 20%.", "Against 26 measured adsorption energies of metal atoms, nearly all on metals, r²SCAN+rVV10's median error is 26% (0.53 eV; always guessing the measured median gives 15%), and it binds too strongly in 21. That misses our mark of 10%.", "A harder search from other starts, begun on another potential, was made for 7 random cases of this sort (1 slower one had not ended, and may do worse). It changed none of 27 barriers by over 0.03 eV, and 1 more had a value in only one of the searches. Rearranged structures are only met by chance, and it met one over 0.1 eV below the usual search's lowest in none of those cases.", "In 4 random cases at steps, one more layer with a finer k-mesh and more vacuum changed barriers by a mean of 0.02 eV (4% of their mean size) and at most 0.05 eV, and adsorption energies by a mean of 0.01 eV (1% or less of their mean size) and at most 0.01 eV. It changed one case's Ehrlich–Schwoebel barriers by more, from +0.09 to -0.06 eV by a hop, and from -0.07 to -0.16 by exchange. Wider terraces weren't tried. "], "meanings": "An adsorption energy is from the clean slab and the free atom, and is negative where the atom binds. The terrace's hop runs along the step, between the first and second rows behind the edge's own. A barrier for descending counts from the lowest site at the brink, or from the terrace's if the brink has none. An Ehrlich–Schwoebel barrier is the descent's saddle less that of the terrace's hop. In an exchange the adatom takes the place of an atom of the edge, and pushes it out to the step's foot. Exchange on the terrace and along the foot isn't covered, though on some (100) faces it is the terrace's easier move.", "doubts": ["Some of these results are doubtful; see the notes after them."], "energies_eV": {"barrier for hopping along the step's foot": {"r²SCAN+rVV10": 0.192, "PBEsol": 0.139, "RPBE": 0.164}, "barrier for descending by a hop": {"r²SCAN+rVV10": 0.992, "PBEsol": 0.989, "RPBE": 0.838}, "Ehrlich–Schwoebel barrier, by a hop": {"r²SCAN+rVV10": 1.009, "RPBE": 0.822}, "barrier for descending by exchange": {"r²SCAN+rVV10": 0.013, "PBEsol": 0.002, "RPBE": 0.007}, "Ehrlich–Schwoebel barrier, by exchange": {"r²SCAN+rVV10": 0.031, "RPBE": -0.009}, "energy at the step's foot, from the terrace": {"r²SCAN+rVV10": -1.169, "PBEsol": -1.153, "RPBE": -1.072}, "adsorption energy at the step's foot": {"r²SCAN+rVV10": -5.184, "PBEsol": -5.997, "RPBE": -4.984}, "adsorption energy in the rearranged structure": {"r²SCAN+rVV10": -6.383}}, "not_found": ["The barrier for hopping on the terrace isn't given in PBEsol, as PBEsol's lowest route has its top at the brink, between the edge's row and the first one behind it. That route's top lies 0.25 eV above the site.", "Nor is any Ehrlich–Schwoebel barrier given in PBEsol, as those count from the terrace's saddle."], "agreement_between_methods": ["The barrier for hopping along the step's foot spans 0.053 eV among these 3 methods, or 32% of their mean size.", "The adsorption energy at the step's foot spans 1.013 eV among these 3 methods, or 19% of their mean size.", "Of descent by a hop and descent by exchange, descent by exchange is lower in r²SCAN+rVV10, PBEsol and RPBE."], "rates_per_second": {"about": "At 25, 100, 250 and 400 °C, for crossing one copy of that saddle from the site that its barrier counts from, by transition-state theory with no tunnelling or recrossing. Every method takes r²SCAN+rVV10's prefactors, which treat the adatom alone, on a held slab, as a quantum harmonic oscillator. The prefactors haven't been checked against measurements, and an error of 0.1 eV in a barrier changes a rate 49-fold at 25 °C and 5.6-fold at 400 °C.", "hopping on the terrace": {"prefactor": "2.0e12, 2.0e12, 2.0e12, 2.0e12 (assumed to be that for descending by a hop, so these rates may be tenfold off or more)", "r²SCAN+rVV10": "1.7e8, 1.1e9, 9.6e9, 3.2e10", "RPBE": "1.3e9, 5.6e9, 3.0e10, 7.7e10", "fastest_over_slowest": "7.6, 5, 3.2, 2.5"}, "hopping along the step's foot": {"prefactor": "2.0e12, 2.0e12, 2.0e12, 2.0e12 (assumed to be that for descending by a hop, so these rates may be tenfold off or more)", "note": "The barrier is under 3 kT from 400 °C in PBEsol and RPBE. The motion is then no longer by separate hops, and the rate is only a scale.", "r²SCAN+rVV10": "1.1e9, 5.1e9, 2.8e10, 7.3e10", "PBEsol": "9.0e9, 2.7e10, 9.2e10, 1.8e11", "RPBE": "3.4e9, 1.2e10, 5.3e10, 1.2e11", "fastest_over_slowest": "7.9, 5.2, 3.2, 2.5"}, "descending by a hop": {"prefactor": "2.0e12, 2.0e12, 2.0e12, 2.0e12 (from vibrations of 2.4, 3.2 and 5.3 THz at the site, and 4.5 and 4.5 THz across the saddle)", "r²SCAN+rVV10": "3.4e-5, 8.1e-2, 5.6e2, 7.5e4", "PBEsol": "3.9e-5, 8.8e-2, 6.0e2, 7.9e4", "RPBE": "1.4e-2, 9.7e0, 1.7e4, 1.1e6", "fastest_over_slowest": "4.0e2, 1.2e2, 30, 14"}, "descending by exchange": {"prefactor": "2.0e12, 2.0e12, 2.0e12, 2.0e12 (assumed to be that for descending by a hop, so these rates may be tenfold off or more)", "note": "The barrier is under 3 kT from 25 °C in r²SCAN+rVV10, PBEsol and RPBE. The motion is then no longer by separate hops, and the rate is only a scale.", "r²SCAN+rVV10": "1.2e12, 1.3e12, 1.5e12, 1.6e12", "PBEsol": "1.9e12, 1.9e12, 1.9e12, 1.9e12", "RPBE": "1.5e12, 1.6e12, 1.7e12, 1.8e12", "fastest_over_slowest": "1.5, 1.4, 1.3, 1.2"}}, "sites_and_saddles_in_r²SCAN+rVV10": {"terrace site": {"nearest_neighbours_A": "1 Al at 2.48", "distance_beyond_the_edge's_row_A": -4.91, "height_over_the_edge's_row_A": 1.77, "most_displaced_atom_of_the_slab": "Al, by 0.74 Å", "adatom's_Hirshfeld_moment_muB": 0.0, "change_in_the_work_function_eV": -0.43, "atoms_around_the_adatom_A": "Zr 0.00 0.00 0.00; Al 0.00 0.55 -2.42; Al -1.37 -1.95 -1.91; Al 1.37 -1.94 -1.91; Al 2.75 0.32 -1.42; Al -2.75 0.32 -1.43; Al -1.36 2.60 -1.07; Al 1.37 2.60 -1.07"}, "saddle on the terrace": {"nearest_neighbours_A": "1 Al at 2.59, 1 Al at 2.71, 1 Al at 2.80, 1 Al at 3.04", "distance_beyond_the_edge's_row_A": -4.5, "height_over_the_edge's_row_A": 1.94, "most_displaced_atom_of_the_slab": "Al, by 0.39 Å", "adatom's_Hirshfeld_moment_muB": 0.77, "cell's_moment_muB": 0.93, "change_in_the_work_function_eV": -0.55, "adatom's_rough_share_of_the_motion_along_the_path": 0.49, "atoms_around_the_adatom_A": "Zr 0.00 0.00 0.00; Al -1.23 0.06 -2.28; Al 1.90 0.06 -1.94; Al 0.40 2.38 -1.43; Al 0.33 -2.22 -2.05; Al -2.42 2.33 -1.35; Al -2.49 -2.35 -2.38"}, "site at the brink": {"energy_over_the_terrace_site_eV": 0.259, "nearest_neighbours_A": "2 Al at 2.65, 1 Al at 2.80, 1 Al at 2.98", "distance_beyond_the_edge's_row_A": -2.17, "height_over_the_edge's_row_A": 1.96, "most_displaced_atom_of_the_slab": "Al, by 0.29 Å", "adatom's_Hirshfeld_moment_muB": 0.69, "cell's_moment_muB": 0.77, "change_in_the_work_function_eV": -0.64, "atoms_around_the_adatom_A": "Zr 0.00 0.00 0.00; Al 1.60 0.14 -2.11; Al -1.62 0.13 -2.10; Al -0.01 2.39 -1.47; Al -0.01 -2.13 -2.08; Al 2.87 2.48 -1.51; Al -2.89 2.48 -1.52"}, "saddle of the descent by a hop": {"energy_over_the_terrace_site_eV": 1.25, "nearest_neighbours_A": "2 Al at 2.62, 1 Al at 3.06", "distance_beyond_the_edge's_row_A": 0.88, "height_over_the_edge's_row_A": 1.62, "most_displaced_atom_of_the_slab": "Al, by 0.82 Å", "adatom's_Hirshfeld_moment_muB": 1.41, "cell's_moment_muB": 1.66, "change_in_the_work_function_eV": -0.78, "adatom's_rough_share_of_the_motion_along_the_path": 0.91, "atoms_around_the_adatom_A": "Zr 0.00 0.00 0.00; Al -1.87 -0.64 -1.72; Al 1.87 -0.64 -1.72; Al 0.00 0.85 -2.94; Al 0.00 -2.65 -1.85; Al 2.90 -3.03 -2.17; Al -2.90 -3.03 -2.17; Al 1.39 -1.61 -4.22; Al -1.39 -1.61 -4.22"}, "saddle of the descent by exchange": {"energy_over_the_terrace_site_eV": 0.272, "nearest_neighbours_A": "1 Al at 2.59, 1 Al at 2.72, 1 Al at 2.75, 1 Al at 3.10", "distance_beyond_the_edge's_row_A": -1.94, "height_over_the_edge's_row_A": 1.9, "most_displaced_atom_of_the_slab": "Al, by 0.38 Å", "adatom's_Hirshfeld_moment_muB": 0.6, "cell's_moment_muB": 0.69, "change_in_the_work_function_eV": -0.61, "adatom's_rough_share_of_the_motion_along_the_path": 0.53, "atoms_around_the_adatom_A": "Zr 0.00 0.00 0.00; Al -1.24 -0.11 -2.27; Al 1.91 -0.09 -1.93; Al 0.43 2.26 -1.50; Al 0.33 -2.34 -2.01; Al -2.41 2.13 -1.40"}, "site at the step's foot": {"energy_over_the_terrace_site_eV": -1.169, "nearest_neighbours_A": "1 Al at 2.71, 1 Al at 2.78, 1 Al at 2.80, 1 Al at 2.81, 1 Al at 2.83", "distance_beyond_the_edge's_row_A": 2.44, "height_over_the_edge's_row_A": -0.13, "most_displaced_atom_of_the_slab": "Al, by 0.19 Å", "adatom's_Hirshfeld_moment_muB": 0.0, "change_in_the_work_function_eV": -0.32, "atoms_around_the_adatom_A": "Zr 0.00 0.00 0.00; Al -0.07 -1.13 -2.46; Al 1.40 1.37 -1.98; Al -1.51 1.35 -1.94; Al 1.39 -2.43 -0.24; Al -1.50 -2.39 -0.26; Al 2.74 -1.01 -2.22; Al -2.89 -1.03 -2.27; Al -0.06 3.70 -1.49"}, "saddle along the step's foot": {"energy_over_the_terrace_site_eV": -0.978, "nearest_neighbours_A": "1 Al at 2.68, 1 Al at 2.69, 1 Al at 2.73, 1 Al at 2.82, 1 Al at 3.04, 1 Al at 3.20", "distance_beyond_the_edge's_row_A": 2.08, "height_over_the_edge's_row_A": -0.26, "most_displaced_atom_of_the_slab": "Al, by 0.72 Å", "adatom's_Hirshfeld_moment_muB": 0.0, "change_in_the_work_function_eV": -0.19, "adatom's_rough_share_of_the_motion_along_the_path": 0.31, "atoms_around_the_adatom_A": "Zr 0.00 0.00 0.00; Al 0.31 1.80 -1.97; Al 0.29 -2.65 0.35; Al -1.17 -0.79 -2.34; Al 1.65 -0.73 -2.16; Al -2.39 -1.88 -0.14; Al -2.44 1.50 -1.43; Al 2.95 -2.00 -0.08; Al 3.10 1.64 -1.68; Al 0.26 -3.19 -2.51"}, "rearranged structure": {"energy_over_the_terrace_site_eV": -2.368, "nearest_neighbours_A": "1 Al at 2.82, 1 Al at 2.85, 1 Al at 2.86, 1 Al at 2.88, 1 Al at 2.90, 3 Al at 2.91", "distance_beyond_the_edge's_row_A": 0.22, "height_over_the_edge's_row_A": 0.07, "most_displaced_atom_of_the_slab": "Al, by 3.00 Å, with its neighbours 1 Al at 2.62, 1 Al at 2.72, 1 Al at 2.75, 1 Al at 2.76, 1 Zr at 2.82 Å", "adatom's_Hirshfeld_moment_muB": 0.0, "change_in_the_work_function_eV": -0.04, "atoms_around_the_adatom_A": "Zr 0.00 0.00 0.00; Al -1.69 2.25 0.21; Al 1.48 1.16 -2.14; Al 0.00 -1.24 -2.58; Al -1.42 1.11 -2.24; Al -1.42 -2.48 -0.45; Al 2.90 -0.17 -0.07; Al -2.90 -0.19 -0.08; Al 1.42 -2.50 -0.46; Al 0.03 3.48 -1.58; Al 2.83 -1.27 -2.63; Al -2.85 -1.27 -2.64"}}, "clean_surface": {"work_function_eV": {"r²SCAN+rVV10": 4.13, "PBEsol": 4.11, "RPBE": 3.99}}, "free_atom": {"moment_muB": {"r²SCAN+rVV10": 4.0, "PBEsol": 4.0, "RPBE": 2.0}, "note": "Each is that method's lowest state, while the real atom has 2 unpaired electrons (by ASE's table)."}, "notes_on_the_results": {"doubts": ["The search in PBEsol ended with a site or path that DFT hadn't converged and that might change a barrier.", "PBEsol converged on a lower minimum than the one given, which the search's last paths don't include, so it may have missed a lower site.", "The search met a structure in which the atom has gone beneath the surface, or displaced or reacted with its atoms, and which is 1.20 eV lower in r²SCAN+rVV10 and 1.08 eV lower in PBEsol. So any barriers are those of a metastable adatom. In r²SCAN+rVV10 that structure is the exchange's end."]}, "run_times": ["r²SCAN+rVV10 relaxation of a bulk metal in the DFT code (1 atoms): 7 s on 8 vCPUs (AMD EPYC).", "r²SCAN+rVV10 relaxation of a clean slab (96 atoms): 130 s on 16 vCPUs (AMD EPYC).", "search for sites and paths on the learned potential PET-MAD-S v1.6.0 (97 atoms): 1,027 s on 8 vCPUs (AMD EPYC).", "r²SCAN+rVV10 single points that steer the search in the DFT code, 9 runs (97 atoms): 10 to 20 s each on one H100.", "search for sites and paths on the learned potential PET-MAD-S v1.6.0, corrected to the DFT points so far, 13 runs (97 atoms): 329 to 2,000 s each on 8 vCPUs (AMD EPYC, Intel Xeon).", "r²SCAN+rVV10 points that settle a minimum, and its search for lower states, in the DFT code, 5 runs (97 atoms): 27 to 56 s each on one H100.", "r²SCAN+rVV10 points that settle a saddle, and its search for lower states, in the DFT code, 6 runs (97 atoms): 35 to 76 s each on one H100.", "r²SCAN+rVV10 single point of a clean slab, with the search for lower states, in the DFT code (96 atoms): 420 s on 16 vCPUs (Intel Xeon Platinum 8488C).", "r²SCAN+rVV10 states of a free atom in the DFT code (1 atoms): 291 s on 8 vCPUs (AMD EPYC).", "r²SCAN+rVV10 single points for the adatom's vibrations in the DFT code, 2 runs (97 atoms): 26 to 35 s each on one H100.", "PBEsol relaxation of a bulk metal in the DFT code (1 atoms): 5 s on 8 vCPUs (AMD EPYC).", "PBEsol relaxation of a clean slab, 2 runs (96 atoms): 25 to 84 s each on 16 vCPUs (AMD EPYC).", "PBEsol single point of a clean slab, with the search for lower states, in the DFT code (96 atoms): 185 s on 16 vCPUs (Intel Xeon 6975P-C).", "PBEsol states of a free atom in the DFT code (1 atoms): 100 s on 8 vCPUs (AMD EPYC).", "PBEsol points that settle a minimum, and its search for lower states, in the DFT code, 7 runs (97 atoms): 23 to 97 s each on one H100.", "PBEsol points that settle a saddle, and its search for lower states, in the DFT code, 12 runs (97 atoms): 30 to 106 s each on one H100.", "PBEsol single points that steer the search in the DFT code, 6 runs (97 atoms): 9 to 13 s each on one H100.", "RPBE relaxation of a bulk metal in the DFT code (1 atoms): 6 s on 8 vCPUs (AMD EPYC).", "RPBE relaxation of a clean slab, 2 runs (96 atoms): 47 to 169 s each on 16 vCPUs (Intel Xeon, Intel Xeon 6975P-C).", "RPBE single point of a clean slab, with the search for lower states, in the DFT code (96 atoms): 133 s on 16 vCPUs (AMD EPYC).", "RPBE states of a free atom in the DFT code (1 atoms): 22 s on 8 vCPUs (AMD EPYC).", "RPBE points that settle a minimum, and its search for lower states, in the DFT code, 3 runs (97 atoms): 32 to 44 s each on one H100.", "RPBE points that settle a saddle, and its search for lower states, in the DFT code, 4 runs (97 atoms): 36 to 46 s each on one H100."]}